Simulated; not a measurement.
{"formula": "CrSn(PO4)2", "space_group": "P2_1/m", "property": "band gap", "method": {"name": "HSE06, without phonons or spin–orbit coupling, but for the values that name the coupling", "program": "dft", "known_error": "In our tests on 44 magnetic insulators of 3d metals, HSE06 missed the measured gap, mostly an edge of absorption, by 0.7 eV on average, and was usually too wide."}, "notes": ["Whether the gap is direct is judged in the zone of the magnetic cell, which is twice as large as the crystal's primitive cell and folds its bands.", "That is with the moments along c, and is only an estimate, since a magnet's band edges may be other states in the two methods.", "The remaining notes are on the crystal's structure and ground state.", "r²SCAN+U can choose the wrong magnetic order, or give one to a crystal that really has none."], "values": {"band_gap_eV": 1.83, "gap_type": "direct", "least_direct_gap_eV": 1.83, "band_gap_with_spin_orbit_eV": 1.83, "sizes_of_the_largest_moments_within_atomic_spheres_μB": {"Cr": 3.11}}, "structure": {"cell": {"a": 4.934, "b": 6.034, "c": 9.96, "beta": 91.54}, "sites": [["Cr", "2e", 0.0912, 0.25, 0.2181], ["Sn", "2e", 0.4387, 0.25, 0.7174], ["P", "2e", 0.6085, 0.25, 0.4087], ["P", "2e", 0.8823, 0.25, 0.904], ["O", "2e", 0.1834, 0.25, 0.8701], ["O", "2e", 0.3051, 0.25, 0.3895], ["O", "2e", 0.6856, 0.25, 0.5597], ["O", "2e", 0.8532, 0.25, 0.053], ["O", "4f", 0.2741, 0.5554, 0.1687], ["O", "4f", 0.2556, 0.5457, 0.6591]], "relaxed_in": "r²SCAN+U (U = 1 eV on Cr)", "starting_structure": "a calculated one from the Materials Project"}, "ground_state": {"method": "r²SCAN+U", "program": "dft", "energy_above_hull_meV_per_atom": 95, "band_gap_eV": 0.62, "band_gap_with_spin_orbit_eV": 0.62, "magnetic_order": "antiferromagnetic"}, "notes_on_the_results": {"notes": ["Spin–orbit coupling doesn't change the gap in r²SCAN+U on this structure, and so is taken not to change HSE06's."]}, "run_times": {"this_property": ["HSE06 single point with band energies (48 atoms, 18 k-points, bands at 7 k-points, spin-polarised): 2.5 min on 32 vCPUs (AMD EPYC)."]}}